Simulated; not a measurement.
{"formula": "V4GaC3", "space_group": "P6_3/mmc", "property": "plasma frequency and Fermi velocity", "method": {"name": "r²SCAN", "program": "The DFT code and BoltzTraP2 26.3.1", "known_error": "In our tests on 28 metals, its plasma frequencies missed the measured ones by 13% in the median and were mostly too high, most of all in the magnets Fe and FeSn, at 1.7 and 2.6 times the measured."}, "notes": ["BoltzTraP2 interpolated the bands from 12285 irreducible k-points. The sums over the Fermi surface are at 300 K, without spin–orbit coupling. The plasma frequency is Drude's, unscreened. All electrons are taken to have one mean free path λ, which isn't calculated. Correlations that make electrons heavier are left out."], "caution": "Some of these results are doubtful; see the notes after them.", "structure": {"cell": {"a": 2.916, "c": 22.451}, "sites": [["V", "4e", 0, 0, 0.1557], ["V", "4f", "1/3", "2/3", 0.0549], ["Ga", "2c", "1/3", "2/3", 0.25], ["C", "2a", 0, 0, 0], ["C", "4f", "1/3", "2/3", 0.6088]], "relaxed_in": "r²SCAN", "starting_structure": "a calculated one, made by putting other elements into a structure from the Materials Project or the Crystallography Open Database and relaxing it with the learned potential PET-OMat"}, "values": {"plasma_frequency_eV": 2.57, "rms_fermi_velocity_1e5_m_per_s": 2.67, "resistivity_times_mean_free_path_1e-16_ohm_m2": 22.2, "lowest_plasma_frequency_eV": 1.4, "highest_plasma_frequency_eV": 2.99, "resistivity_times_mean_free_path_along_best_axis_1e-16_ohm_m2": 17.3, "resistivity_times_mean_free_path_along_worst_axis_1e-16_ohm_m2": 52.3}, "ground_state": {"method": "r²SCAN", "program": "dft", "energy_above_hull_meV_per_atom": 0, "magnetic_order": "none"}, "notes_on_the_results": {"notes": ["The plasma frequency is 2.99 eV in the ab plane and 1.40 along c, with a root mean square of 2.57.", "The resistivity times λ is 17.3 × 10⁻¹⁶ Ω m² in the ab plane and 52.3 along c, with a harmonic mean of 22.2.", "These figures aren't quite converged: between the two densest k-meshes that were used, the lowest, the middle and the highest plasma frequency differ by 0.15, 0.00 and 0.00 eV, and their root mean square by 1%."]}, "run_times": {"this_property": ["r²SCAN single point with band energies, 25 runs (16 atoms, 392 k-points): from 7 s (bands at 60 k-points) to 37 s (bands at 1,365 k-points) on 16 vCPUs (AMD EPYC), summing to 10 min.", "BoltzTraP2, band interpolation and Boltzmann transport, 5 runs (16 atoms): from 4 s (9 bands, 60 irreducible k-points) to 27 s (10 bands, 1,760 irreducible k-points) on 4 vCPUs (Intel Xeon), summing to 49 s.", "BoltzTraP2, band interpolation and Boltzmann transport, 2 runs (16 atoms, 10 bands): 2.2 min (4,830 irreducible k-points) and 15 min (12,285 irreducible k-points) on 32 vCPUs (Intel Xeon).", "Together these used 12 vCPU-hours."]}}